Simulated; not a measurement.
{"material": "amorphous Ta₀.₆Zr₀.₄O₂.₃ on GaN", "family": "amorphous insulators on GaN and silicon carbide", "design": {"channel": "GaN", "host": "Ta", "guest": "Zr", "share": 0.4, "nitrogen": 0}, "what": "one cell of amorphous Ta₀.₆Zr₀.₄O₂.₃", "formula": "Ta18Zr12O69", "method": "Quenched from the melt with the learned potential PET-MAD, which also gave the vibrations, and relaxed with its cell in r²SCAN (our DFT code). The gap with vibrations is from one snapshot, so its difference from the gap at rest is noisy. A gap is at Γ. It passes over one filled level for every 20 anions, and up to as many empty ones that are spread over fewer than ten atoms. The optical permittivity is from r²SCAN in VASP.", "check_against_measurements": {"summary": "Barriers for holes were compared with 18 photoemission values from three groups, mostly of simple oxides on GaN. A change of insulator within one group's values was 0.63 eV off, against 1.03 eV for predicting no change, but among the metal oxides alone it was hardly better than predicting no change. Barriers for electrons failed the same check (1.6 eV off, no better than no change), and oxynitrides, the interface's own dipole and the other properties are unchecked.", "properties": {"barrier for holes": {"bar": "missed, with an error in a change of 0.63 eV, where 0.5 was allowed and predicting no change gives 1.03", "least_change_taken_as_resolved": "0.65 eV"}}, "failed": {"barrier for electrons": "an error in a change of 1.63 eV, against a bar of 0.50 and 1.60 for predicting no change"}}, "known_limit": "Against 12 measured cases on GaN and SiC, ten of this method's conduction edges were within about 0.8 eV, as often high as low. MgO's was about 3 eV too low, and that of an oxide of Al and Ti 1.5 eV too high. So a change in the barrier for electrons between insulators was no better than predicting none.", "caveats": ["By our own rule, a cell is partly crystallised if its cations' strongest Bragg peak is over half a perfect crystal's. Glassy ones have 0.15 to 0.4 of it, and some lie between.", "The hybrid's gaps of these glasses can miss those of real films by about 2 eV either way. Silica's is 9.9 eV against a measured 8.9 (Afanas'ev and Stesmans, 2000), and MgO's barriers on GaN are 2.3 eV for holes and 0.1 for electrons, against a measured 1.2 and 2.8 (Supardan and colleagues, 2019)."], "quench_ps": 13.8, "partly_crystallised": false, "density_g_cm3": 6.466, "optical_permittivity_zz": 4.148, "gap_ev": {"r2scan": 4.078, "hse06": 5.172, "dielectric_dependent_pbe0": 5.857, "dielectric_dependent_pbe0_with_vibrations": 5.368}, "cations": {"Ta": {"anions_around": 5.722, "median_bond_angstrom": 1.979}, "Zr": {"anions_around": 6.417, "median_bond_angstrom": 2.117}}, "largest_force_left_ev_angstrom": 0.244, "structure_from_learned_potential": {"lattice_angstrom": [[11.339, 0.0, 0.0], [0.0, 11.339, 0.0], [0.0, 0.0, 11.339]], "sites_fractional": [["O", 0.059, 0.7448, 0.3814], ["Zr", 0.6256, 0.7883, 0.9702], ["O", 0.1993, 0.8927, 0.2791], ["O", 0.4412, 0.5559, 0.4369], ["Zr", 0.703, 0.7808, 0.5406], ["O", 0.0187, 0.5899, 0.6803], ["O", 0.8275, 0.5264, 0.2334], ["Zr", 0.2096, 0.293, 0.2636], ["O", 0.5837, 0.9229, 0.5779], ["O", 0.2612, 0.7645, 0.0595], ["Ta", 0.4703, 0.1377, 0.3764], ["O", 0.5021, 0.9268, 0.8192], ["O", 0.338, 0.029, 0.0527], ["O", 0.02, 0.3135, 0.6756], ["O", 0.1536, 0.2825, 0.884], ["Ta", 0.8362, 0.609, 0.8108], ["Ta", 0.306, 0.4679, 0.0262], ["Ta", 0.1152, 0.5848, 0.3085], ["O", 0.8682, 0.7936, 0.2478], ["Ta", 0.1677, 0.32, 0.728], ["O", 0.3801, 0.8095, 0.5146], ["O", 0.3448, 0.6694, 0.7239], ["O", 0.1143, 0.0796, 0.6737], ["Ta", 0.2181, 0.1056, 0.534], ["O", 0.5229, 0.9147, 0.059], ["O", 0.147, 0.7661, 0.8329], ["O", 0.8186, 0.6981, 0.6726], ["O", 0.256, 0.397, 0.426], ["O", 0.9179, 0.1248, 0.0407], ["O", 0.2251, 0.4738, 0.6951], ["O", 0.9406, 0.6595, 0.9245], ["O", 0.3695, 0.1544, 0.878], ["Ta", 0.4583, 0.8559, 0.6541], ["O", 0.0164, 0.3029, 0.2676], ["O", 0.611, 0.125, 0.956], ["O", 0.6757, 0.2838, 0.6392], ["O", 0.4052, 0.4665, 0.8978], ["O", 0.8656, 0.3729, 0.5156], ["O", 0.0519, 0.6585, 0.1768], ["O", 0.8419, 0.8901, 0.5261], ["Zr", 0.8409, 0.2653, 0.6953], ["Ta", 0.4428, 0.6209, 0.2783], ["Ta", 0.1496, 0.932, 0.7689], ["O", 0.1476, 0.0131, 0.9072], ["O", 0.4812, 0.7018, 0.9235], ["O", 0.7301, 0.0108, 0.1267], ["Zr", 0.8504, 0.3765, 0.3336], ["O", 0.6777, 0.3797, 0.3875], ["Ta", 0.9613, 0.984, 0.5836], ["Zr", 0.88, 0.5416, 0.558], ["O", 0.1747, 0.5457, 0.9683], ["O", 0.9697, 0.012, 0.2833], ["O", 0.3746, 0.2229, 0.2728], ["O", 0.2719, 0.239, 0.6287], ["O", 0.8434, 0.4546, 0.7534], ["O", 0.1866, 0.467, 0.2124], ["O", 0.4038, 0.5359, 0.1431], ["Zr", 0.3348, 0.8846, 0.1593], ["Ta", 0.77, 0.062, 0.9698], ["O", 0.6026, 0.5887, 0.2789], ["O", 0.9778, 0.9183, 0.7333], ["O", 0.2858, 0.312, 0.0759], ["Ta", 0.9569, 0.1549, 0.198], ["O", 0.749, 0.9125, 0.9059], ["O", 0.4415, 0.9928, 0.2708], ["O", 0.3659, 0.052, 0.486], ["O", 0.144, 0.8, 0.6175], ["Ta", 0.6067, 0.3887, 0.536], ["O", 0.9993, 0.5132, 0.4041], ["O", 0.6842, 0.7476, 0.1271], ["O", 0.27, 0.667, 0.32], ["O", 0.6845, 0.6273, 0.8725], ["O", 0.0392, 0.8665, 0.083], ["O", 0.1082, 0.9705, 0.4855], ["Zr", 0.611, 0.9357, 0.2398], ["O", 0.1347, 0.1569, 0.1522], ["Ta", 0.328, 0.4864, 0.5366], ["O", 0.6603, 0.8088, 0.3654], ["Zr", 0.4917, 0.5924, 0.7926], ["O", 0.5638, 0.7235, 0.6717], ["O", 0.8162, 0.2236, 0.2475], ["O", 0.8873, 0.1264, 0.5872], ["O", 0.4882, 0.2699, 0.478], ["O", 0.4641, 0.4533, 0.6382], ["Zr", 0.2179, 0.8073, 0.4463], ["Ta", 0.7536, 0.6692, 0.2695], ["Zr", 0.1017, 0.7109, 0.0069], ["Ta", 0.1704, 0.6556, 0.6967], ["O", 0.3042, 0.9424, 0.7046], ["Ta", 0.0194, 0.8553, 0.2436], ["O", 0.8145, 0.1663, 0.8361], ["O", 0.8034, 0.655, 0.4374], ["O", 0.4623, 0.7763, 0.235], ["O", 0.2178, 0.619, 0.5269], ["O", 0.1638, 0.1875, 0.4105], ["Ta", 0.4713, 0.0399, 0.9352], ["O", 0.6232, 0.0852, 0.3425], ["Zr", 0.2209, 0.155, 0.9925], ["O", 0.6886, 0.5275, 0.5827]]}, "structure_after_r2scan": {"lattice_angstrom": [[11.533, 0.007, 0.101], [0.007, 10.97, 0.107], [0.101, 0.107, 11.077]], "sites_fractional": [["O", 0.041, 0.74, 0.4264], ["Zr", 0.6286, 0.7916, 0.9638], ["O", 0.196, 0.872, 0.298], ["O", 0.4395, 0.5328, 0.4353], ["Zr", 0.6937, 0.7642, 0.5459], ["O", 0.0176, 0.5848, 0.7065], ["O", 0.8309, 0.5198, 0.2317], ["Zr", 0.2297, 0.2709, 0.2372], ["O", 0.6017, 0.9363, 0.5488], ["O", 0.2635, 0.7557, 0.0649], ["Ta", 0.4612, 0.1506, 0.3674], ["O", 0.4949, 0.9546, 0.8057], ["O", 0.3271, 0.0271, 0.0552], ["O", 0.0021, 0.3271, 0.674], ["O", 0.1151, 0.2729, 0.8926], ["Ta", 0.8584, 0.6044, 0.8129], ["Ta", 0.3087, 0.4614, 0.004], ["Ta", 0.1457, 0.5366, 0.2941], ["O", 0.8696, 0.7876, 0.2494], ["Ta", 0.1401, 0.2907, 0.7297], ["O", 0.3806, 0.8184, 0.5133], ["O", 0.3467, 0.6581, 0.7361], ["O", 0.1389, 0.118, 0.6888], ["Ta", 0.2526, 0.0952, 0.5494], ["O", 0.5131, 0.9181, 0.0586], ["O", 0.1409, 0.7709, 0.8388], ["O", 0.8301, 0.6926, 0.6586], ["O", 0.2422, 0.4053, 0.3758], ["O", 0.9052, 0.1276, 0.0625], ["O", 0.2247, 0.4437, 0.7121], ["O", 0.9465, 0.6532, 0.943], ["O", 0.3472, 0.1508, 0.8656], ["Ta", 0.4673, 0.9037, 0.6316], ["O", 0.0317, 0.2845, 0.2913], ["O", 0.5979, 0.1413, 0.9621], ["O", 0.6617, 0.3065, 0.6404], ["O", 0.4264, 0.4632, 0.8946], ["O", 0.8663, 0.4309, 0.5365], ["O", 0.0712, 0.6657, 0.1976], ["O", 0.8269, 0.8926, 0.5121], ["Zr", 0.8262, 0.2868, 0.6962], ["Ta", 0.4463, 0.6006, 0.2744], ["Ta", 0.1347, 0.923, 0.7358], ["O", 0.1304, 0.9918, 0.8904], ["O", 0.4942, 0.698, 0.9175], ["O", 0.7141, 0.0155, 0.1382], ["Zr", 0.8607, 0.3851, 0.3558], ["O", 0.6856, 0.3945, 0.3994], ["Ta", 0.9449, 0.9975, 0.5304], ["Zr", 0.9419, 0.5975, 0.5363], ["O", 0.1924, 0.5585, 0.9204], ["O", 0.9762, 0.003, 0.3337], ["O", 0.4046, 0.2479, 0.2403], ["O", 0.257, 0.2705, 0.5847], ["O", 0.83, 0.4408, 0.8016], ["O", 0.1675, 0.4464, 0.1571], ["O", 0.3891, 0.5199, 0.1399], ["Zr", 0.329, 0.8785, 0.1682], ["Ta", 0.7588, 0.0798, 0.9796], ["O", 0.6014, 0.5718, 0.2581], ["O", 0.9776, 0.9375, 0.69], ["O", 0.2865, 0.2968, 0.0474], ["Ta", 0.959, 0.1455, 0.2218], ["O", 0.7459, 0.9309, 0.9085], ["O", 0.4289, 0.9945, 0.2858], ["O", 0.418, 0.0708, 0.5337], ["O", 0.1581, 0.7719, 0.6336], ["Ta", 0.5896, 0.4111, 0.5321], ["O", 0.0122, 0.5043, 0.3864], ["O", 0.683, 0.7558, 0.128], ["O", 0.2699, 0.6482, 0.322], ["O", 0.7061, 0.6528, 0.8612], ["O", 0.0459, 0.876, 0.102], ["O", 0.1305, 0.9733, 0.5191], ["Zr", 0.5978, 0.9317, 0.2438], ["O", 0.1307, 0.1397, 0.1513], ["Ta", 0.3226, 0.4361, 0.5406], ["O", 0.6515, 0.7932, 0.3632], ["Zr", 0.5094, 0.5959, 0.772], ["O", 0.554, 0.7614, 0.68], ["O", 0.827, 0.2182, 0.283], ["O", 0.8843, 0.1462, 0.5644], ["O", 0.4605, 0.3051, 0.4714], ["O", 0.4433, 0.4476, 0.6512], ["Zr", 0.2233, 0.7725, 0.461], ["Ta", 0.7486, 0.6642, 0.2657], ["Zr", 0.1001, 0.7243, 0.0146], ["Ta", 0.1896, 0.6246, 0.737], ["O", 0.2947, 0.9628, 0.6812], ["Ta", 0.0224, 0.8325, 0.2656], ["O", 0.8079, 0.1775, 0.8387], ["O", 0.7967, 0.6465, 0.4361], ["O", 0.4567, 0.7678, 0.2402], ["O", 0.2224, 0.5827, 0.5422], ["O", 0.2565, 0.1437, 0.385], ["Ta", 0.4617, 0.0526, 0.9368], ["O", 0.6091, 0.1008, 0.339], ["Zr", 0.1969, 0.1311, 0.9768], ["O", 0.6251, 0.5658, 0.6016]]}, "run_times": ["r²SCAN and HSE06 on the channel's crystal in our DFT code (4 atoms): 11 s on 16 vCPUs (Intel Xeon).", "melt, quench and vibrations of the glass with PET-MAD, 6 runs (99 atoms): 1,758 to 2,033 s each on 4 vCPUs (AMD EPYC).", "r²SCAN relaxation of the glass in our DFT code, 6 runs (99 atoms): 160 to 727 s each on 16 vCPUs (AMD EPYC, Intel Xeon).", "levels of the glass in our DFT code, once with HSE06 and twice with dielectric-dependent PBE0, 6 runs (99 atoms): 276 to 419 s each on 16 vCPUs (AMD EPYC, Intel Xeon).", "melt and quench of the insulator on the channel with PET-MAD, 10 runs (276 atoms): 641 to 2,430 s each on 16 vCPUs (AMD EPYC, Intel Xeon).", "r²SCAN relaxation of the stack in our DFT code, 10 runs (366 atoms): 401 to 591 s each on 16 vCPUs (AMD EPYC, Intel Xeon)."]}